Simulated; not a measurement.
{"formula": "URhGa5", "space_group": "P4/mmm", "property": "orbital make-up of the electronic states", "method": {"name": "r²SCAN, with Löwdin's projections of the states", "program": "our DFT code", "known_error": "In our tests on 61 crystals, our DFT code and VASP agreed within 0.05 eV on a centre and 1 point on a share nine times in ten, but another choice of orbitals often changes a share by 10 to 60% of itself, and typically moves a centre by 0.1 eV, or by 0.3 for an early metal's d and 0.7 for a metal's p."}, "notes": ["Our DFT code projects the states on free atoms' orbitals, made orthogonal by Löwdin's method, and our own script averages over energy, so counts and shares are approximate.", "A shell's centre is the mean energy of the middle 80% of its filled states, over all its element's atoms, and its marks are the means around their 10% and 90% points. Its count includes its share of the bonds, so a formally empty shell has one too.", "Energies are from the Fermi level, and states are counted down to −12 eV, or −17 for U 6d, Ga 4s and Ga 4p. A shell may have gaps between its marks, so its centre is a mean and needn't be a level. Weight in a distant band can pull a mark far out, and the centre too.", "In reality the 5f states of U are much changed by spin–orbit coupling and by correlation, which are left out, so their figures are only a rough guide.", "Densities of states are of both spins, and are converged to about 5%, except beside narrow peaks and in dips. Those at the Fermi level are averaged over about 0.1 eV, so beside a steep edge they take in its tail.", "The rest of the states lies in shells that aren't named, such as most elements' outer s, or in no orbital, as between the atoms. Most metals' empty p shells aren't projected on, so their neighbours' counts and shares take in part of that weight.", "The d shell of U is wide enough to take in part of the neighbours' states, so its weight in the filled states and at the Fermi level can be too high.", "The remaining notes are on the crystal's structure and ground state.", "A partly filled 5f shell has several states in r²SCAN, and a calculation can end in one that is up to 0.1 eV per atom above the lowest, with another gap and another ranking of the magnetic orders. In our tests, r²SCAN's volumes for metals with moments on uranium ran from 4% too small to 7% too large.", "DFT can miss strong correlation in the 5f bands of uranium, so the real states at the Fermi level may be quite different.", "r²SCAN can give a metal moments that are too large, or that the real one lacks, and can choose the wrong order."], "caution": "The crystal's structure or ground state is in some doubt; see the notes after the results.", "values": {"filled_shells": {"U 6d": {"electrons_per_atom": 3.2, "centre_eV": -3.33, "lower_mark_eV": -7.3, "upper_mark_eV": -0.9}, "U 5f": {"electrons_per_atom": 2.9, "centre_eV": -0.86, "lower_mark_eV": -2.1, "upper_mark_eV": -0.3}, "Rh 4d": {"electrons_per_atom": 8.3, "centre_eV": -3.14, "lower_mark_eV": -5.3, "upper_mark_eV": -1.5}, "Ga 4s": {"electrons_per_atom": 1.0, "centre_eV": -6.44, "lower_mark_eV": -9.1, "upper_mark_eV": -2.9}, "Ga 4p": {"electrons_per_atom": 1.8, "centre_eV": -3.38, "lower_mark_eV": -7.9, "upper_mark_eV": -0.8}}, "states_at_the_fermi_level_per_eV_per_atom": 0.38, "mean_states_per_eV_per_atom_in_ranges_from_the_fermi_level": {"−1.5 to 0 eV": 0.59, "−0.3 to 0 eV": 0.37, "0 to 0.3 eV": 0.46, "0 to 1.5 eV": 0.74}, "shares_at_the_fermi_level_percent": {"U 5f": 41, "Ga 4p": 32, "U 6d": 11, "Rh 4d": 9, "Ga 4s": 5, "the rest": 2}, "states_at_the_fermi_level_per_eV_per_atom_of_its_element": {"U 6d": 0.28, "U 5f": 1.1, "Rh 4d": 0.24, "Ga 4s": 0.025, "Ga 4p": 0.17}}, "structure": {"cell": {"a": 4.29, "c": 6.878}, "sites": [["U", "1a", 0, 0, 0], ["Rh", "1b", 0, 0, 0.5], ["Ga", "1c", 0.5, 0.5, 0], ["Ga", "4i", 0, 0.5, 0.3041]], "relaxed_in": "r²SCAN", "starting_structure": "a calculated one from the Materials Project"}, "ground_state": {"method": "r²SCAN", "program": "our DFT code", "energy_above_hull_meV_per_atom": 0, "magnetic_order": "antiferromagnetic"}, "notes_on_the_results": {"notes": ["Within 1.5 eV of the Fermi level the density of states, per eV and atom and averaged over about 0.1 eV, is highest (1.35) at +1.30 eV. Within 1.5 eV of the Fermi level it is lowest (0.34) at −0.35 eV.", "The remaining notes are on the crystal's structure and ground state.", "The ground state's moments on uranium are the spins alone, without the orbital moments that spin–orbit coupling brings. The real moments on uranium, and their order, may be quite different, and in many such metals they vanish.", "Spin–orbit coupling takes the ground state's density of states at the Fermi level from 0.38 to 0.23 per eV per atom."]}, "run_times": {"this_property": ["Our DFT code, r²SCAN single point with density of states (14 atoms, 7×7×7 k-mesh, 12×12×12 k-mesh for the density of states, spin-polarised): 1.8 min on 16 vCPUs (AMD EPYC)."]}}